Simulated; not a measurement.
{"formula": "NdB3O6", "space_group": "C2/c", "property": "point defect", "of": {"defect": "interstitial O"}, "method": {"name": "r²SCAN supercell at one k-point, searched from several starting structures in PBEsol, corrected for its size, and set against HSE06's band edges", "program": "VASP 6.6.1, with our DFT code for the band edges and the permittivity, and pydefect 0.10.1 for the correction"}, "notes": ["Charges from 0 to −2 were calculated, in a supercell of 80 atoms whose images lie 9.8 Å apart. There, at one mean-value k-point, away from Γ, VASP relaxed nine defect structures with PBEsol, and then, with r²SCAN, the best at each charge that the defect held. A relaxation stops, often at its first step in the second functional, once it is predicted to gain under 4 meV more in the first or 8 meV in the second, and that gain is counted. One that runs out of steps may have up to 50 meV left. The size correction (after Kumagai and Oba) uses a static permittivity of 7.7 to 8.6 by axis.", "Aligned by the mean electrostatic potential, HSE06's valence-band top lies 0.86 eV below r²SCAN's, and its conduction-band bottom 0.28 eV above r²SCAN's, whose gap is 6.24 eV with the supercell's settings. The 4f electrons of Nd are held in the core, so any band edge, level or trapping that they would bring is left out. Unless it is said below, a deep level stays put while those edges move, so its depth changes by that edge's shift.", "The remaining notes are on the crystal's structure and ground state.", "A real form can lie above another if it is made at high pressure or temperature. DFT can also misrank two forms, as r²SCAN puts rutile above anatase, and hcp Co above bcc.", "Nd is calculated as trivalent, with its 4f electrons held in the core, so their moment and levels are left out. Its PAW file is pslibrary's, regenerated with an added f projector that was set by agreement with VASP.", "The gap in r²SCAN is usually too narrow, but the 4f levels that are left out, above all Pr's and Tb's, can really lie inside a wide gap, and make the real one narrower still."], "caution": "Some of these results are doubtful; see the notes after them.", "structure": {"cell": {"a": 9.8, "b": 8.102, "c": 6.37, "beta": 126.56}, "sites": [["Nd", "4e", 0, 0.1984, 0.25], ["B", "4e", 0, 0.7791, 0.25], ["B", "8f", 0.2254, 0.433, 0.0839], ["O", "8f", 0.1022, 0.3123, 0.9926], ["O", "8f", 0.1056, 0.1118, 0.712], ["O", "8f", 0.2006, 0.4121, 0.5009]], "relaxed_in": "r²SCAN", "starting_structure": "a measured one from the Crystallography Open Database"}, "values": {"host_band_gap_eV": 7.38, "stable_charges": [0, -1, -2], "further_charges_may_be_stable": true, "transition_levels": [{"charges": "0/-1", "above_valence_band_eV": 1.99, "below_conduction_band_eV": 5.4}, {"charges": "-1/-2", "above_valence_band_eV": 2.2, "below_conduction_band_eV": 5.18}], "formation_energy_with_fermi_level_at_valence_band_top_eV": {"0": 2.8, "-1": 4.79, "-2": 6.98}, "formation_energy_with_fermi_level_in_mid_gap_eV": -0.4, "growth_for_these_energies": {"favours_the_defect": "most", "chemical_potentials_from_elements_at_0_K_eV": {"O": -1.1}, "in_equilibrium_with": ["O₂ gas at 1000 K and 1 bar"]}, "opposite_growth": {"chemical_potentials_from_elements_at_0_K_eV": {"O": -4.22}, "in_equilibrium_with": ["solid Nd₂B₄O₉ (structure by analogy)", "solid B₆O from the Materials Project"], "adds_to_formation_energy_eV": 3.12}, "unpaired_electrons": {"0": 0, "-1": 1, "-2": 0}, "capture_of_a_carrier": {"charge_before": -1, "captures": "electron", "zero_phonon_line_eV": 5.18, "relaxation_energy_eV": 1.68, "mean_phonon_energy_meV": 92, "huang_rhys_factor": 18.4, "classical_barrier_to_nonradiative_capture_eV": 1.82, "emission_peak_if_radiative_eV": 3.5, "emission_width_at_300_K_eV": 0.95}}, "ground_state": {"method": "r²SCAN", "program": "our DFT code", "energy_above_hull_meV_per_atom": 11, "magnetic_order_without_4f_moments": "none"}, "notes_on_the_results": {"notes": ["At a charge of −2, it has 2 B at 1.45 to 1.49 Å, and one O atom has moved 0.8 Å away from it. At a charge of −1, with one unpaired electron and 87% of the atoms' spin on two O, it has 2 B at 1.50 Å. At a charge of 0, it has 1 B at 1.51 Å and 1 O at 1.53 Å, and one O atom has moved 0.8 Å away from it.", "From its element at 0 K, whatever else that would form, it costs 1.10 eV less.", "At a charge of −1 the defect can capture an electron from the conduction-band bottom, which frees 5.18 eV. The atoms then move, by 2.8 amu^½ Å in mass-weighted distance, and give 1.68 eV to phonons, so the emission peaks at 3.50 eV. Of that relaxation, 0.46 eV is the correction for the cell's size, mostly for the ions' polarisation beyond it. The motion and its forces are only those within the cell. By the forces that set off that motion, the phonons' mean energy is 92 meV, and so the Huang–Rhys factor is 18. That makes the band 0.92 eV wide at half its height in the cold, and 0.95 eV at 300 K. The two states' parabolas cross 1.8 eV up, which is the classical barrier to capture without light. Any error in HSE06's gap passes into these energies. Stiff modes rule the phonons' mean energy, so the Huang–Rhys factor is a lower bound. The electron is taken from its band's edge, though by this method it first traps itself in this crystal, by 1.26 eV, which would lower the zero-phonon line by as much. In our tests in GaN, this method's emission peaks were 0.15 to 0.9 eV too low.", "No run was made at a positive charge, since the search stops where PBEsol shows no level of the defect's own for more holes, so such a state isn't ruled out.", "O₂ is taken as no richer than at 1000 K and 1 bar, and all else is at 0 K. With the Fermi level less than 3.89 eV below the conduction-band bottom its energy is below zero, so it would form until it had pushed the Fermi level back.", "The charge −1 is stable by only 0.11 eV, which is within this method's error, so it may not be stable at all. Each charge's spin was chosen at a k-point that splits degenerate levels, and in PBEsol unless another came close there, so a higher one may be the true one. Only its likeliest places were calculated, so a lower one may have been missed. Only the nearest neighbours are listed, so longer bonds may be left out. HSE06 often makes so wide a gap too narrow, by a few tenths of an eV or, in the widest, by over 2 eV, so levels may lie further from one edge or both than is given, and one just inside the true gap may be missed. The edges' error also passes into the formation energies of charged states, and of those with a shallow or localised carrier.", "The remaining notes are on the crystal's structure and ground state.", "The crystal lies 11 meV per atom above another structure of this formula, one from the Materials Project in space group Pnma."], "on_the_method": {"known_error": "This sort of defect wasn't checked systematically, but donors' levels deeper than 0.1 eV were 0.4 eV from measured ones on average, and anion vacancies' 0.6 eV; formation energies were 0.5 eV off for Schottky and Frenkel pairs, nearly all in halides, and a like calculation of neutral oxygen vacancies was 0.8 eV off."}}, "run_times": {"this_property": ["Our DFT code, r²SCAN single point (20 atoms, 48 k-points): 6 s on 4 vCPUs (AMD EPYC).", "Our DFT code, HSE06 single point with band energies (20 atoms, 3×3×3 k-mesh, bands at 5 k-points): 58 s on 16 vCPUs (AMD EPYC).", "Our DFT code, r²SCAN single point with band energies (20 atoms, 100 k-points, bands at 4 k-points): 16 s on 4 vCPUs (AMD EPYC).", "Our DFT code, r²SCAN DFPT Γ-point phonons, permittivity and Born charges with their ground state (20 atoms, 48 k-points): 4.6 min on 16 vCPUs (AMD EPYC).", "pydefect, finite-size charge corrections, 8 runs: 2 to 3 s each on 4 vCPUs, summing to 18 s.", "Its runs, timed or not, include those on the perfect crystal, and any on an element, but not those behind its hull of competing phases."]}}